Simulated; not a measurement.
{"formula": "MnB2", "space_group": "Pmmn", "property": "Bader charges", "method": {"name": "r²SCAN, with Bader's analysis of the density", "program": "our DFT code", "known_error": "In our tests on over 100 crystals, our DFT code's and VASP's mean charges of an element differed by 0.01 e in the median, and by about 0.3 e at most, in perchlorates, where our DFT code's match a calculation with all the electrons."}, "notes": ["A Bader charge is not an oxidation state: in a salt it's usually smaller, and in an alloy it also counts how the atoms share the space.", "Our own script averages the atoms' charges, and gives any maximum of the density on a bond between two like atoms of a non-metal or metalloid to those atoms.", "Electrons between the atoms, as in an electride, count as an atom's unless the density has a maximum there.", "The remaining notes are on the crystal's structure and ground state.", "A non-collinear magnetic order, of which none was calculated, may be lower.", "r²SCAN can give a metal moments that are too large, or that the real one lacks, and can choose the wrong order."], "caution": "The crystal's structure or ground state is in some doubt; see the notes after the results.", "structure": {"origin_choice": 2, "cell": {"a": 2.833, "b": 4.321, "c": 3.828}, "sites": [["Mn", "2a", 0.25, 0.25, 0.1323], ["B", "4e", 0.25, 0.046, 0.6327]], "relaxed_in": "r²SCAN", "starting_structure": "a calculated one from the Alexandria database"}, "values": {"mean_charges_e": {"Mn": 0.7, "B": -0.35}, "mean_basin_volumes_Å3": {"Mn": 8.8, "B": 7.3}}, "ground_state": {"method": "r²SCAN", "program": "our DFT code", "energy_above_hull_meV_per_atom": 93, "magnetic_order": "antiferromagnetic"}, "notes_on_the_results": {"notes": ["The remaining notes are on the crystal's structure and ground state.", "Another structure of this formula, a measured one (COD 9015638) in space group P6/mmm, lies 89 meV per atom below the crystal."]}, "run_times": {"this_property": ["Our DFT code, r²SCAN single point with Bader charges (12 atoms, 972 k-points, spin-polarised): 25 s on 16 vCPUs (AMD EPYC)."]}}